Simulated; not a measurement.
{"formula": "Zr6Fe7", "space_group": "R-3m", "property": "magnetic ground state among collinear orders", "method": {"name": "r²SCAN", "program": "dft", "known_error": "On metals of V to Ni other than oxides and halides in our tests, it told rightly whether a magnet has a net moment or is an antiferromagnet in 82 of 96, made strong magnets' net moments 14% too large on average, and gave moments to 13 of 22 that have no magnetic order. Its competing phases and elements may have used any of our builds. Put on one zero, their energies agreed within 0.13 meV per atom in nine of ten, but about one magnetic run in fifty ended in another state."}, "notes": ["The moments are spins alone, and a site's is that within a sphere whose radius is about 0.4 of its atom's shortest bond.", "A label such as Zr2 counts that element's sites, in the structure's order.", "r²SCAN puts the magnetic metals Cr, Fe and Co too low in energy beside many of their compounds, so one that has been made can seem unstable, most of all where that element is among its competing phases.", "Plain r²SCAN's moments in the antiferromagnetic metals that we tested were about right where the measured ones are large, but 1 to 2 μB too high where those are about 2 μB or less. Plain r²SCAN also gives moments, small or large, to many metals that have no magnetic order."], "caution": "Some of these results are doubtful; see the notes after them.", "structure": {"cell": {"a": 5.063, "c": 28.819}, "sites": [["Zr", "6c", 0, 0, 0.1687], ["Zr", "6c", 0, 0, 0.349], ["Zr", "6c", 0, 0, 0.4512], ["Fe", "3a", 0, 0, 0], ["Fe", "18h", 0.1657, 0.8343, 0.9279]], "relaxed_in": "r²SCAN", "starting_structure": "a calculated one from the Alexandria database"}, "values": {"magnetic_order": "antiferromagnetic", "kind_of_order_is_decided_in_this_method": true, "net_moment_μB_per_formula_unit": 0.0, "site_moments_μB": {"Zr2": [0.73, -0.73], "Zr3": [0.49, -0.49], "Fe1": [2.69, -2.69], "Fe2": [2.53, -2.53]}, "list_of_orders": [{"order": "the ground state's order (spins opposed in none of the Fe2–Fe2 pairs at 2.52 Å, none of the Fe1–Fe2 pairs at 2.53 Å, none of the Fe2–Fe2 pairs at 2.56 Å and all at 5.42 Å)", "energy_meV_per_magnetic_atom": -6.5}, {"order": "parallel spins on Fe1 and Fe2 with Zr2 opposed", "energy_meV_per_magnetic_atom": 0}, {"order": "spins opposed in none of the Fe2–Fe2 pairs at 2.52 Å, half of the Fe1–Fe2 pairs at 2.53 Å, none of the Fe2–Fe2 pairs at 2.56 Å and all at 5.42 Å", "energy_meV_per_magnetic_atom": 64}]}, "ground_state": {"method": "r²SCAN", "program": "dft", "energy_above_hull_meV_per_atom": 63}, "notes_on_the_results": {"notes": ["By their coarse meshes of k-points, the list's energies can be several meV off.", "Spins are parallel out to 5.07 Å, and opposed in all of the Fe2–Fe2 pairs at 5.45 Å and in none of the Fe1–Fe2 pairs at 5.66 Å. The spins form (001) layers 2.1 to 5.5 Å apart, three up and three down.", "This is the lowest state found from 22 collinear starts. The list's distances and energies, per Fe, are from rougher runs with fewer k-points, on the structure relaxed from parallel spins. With the two compared states relaxed and with the full k-points, this state lies 7.0 meV per Fe below the state whose large Fe spins are parallel. The list leaves out further states, from +123 up."]}}